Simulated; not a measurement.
{"material": "amorphous Mg₀.₆La₀.₄O₁.₂ on monolayer MoSe₂", "family": "amorphous insulators on monolayer channels", "design": {"channel": "MoSe2", "host": "Mg", "guest": "La", "share": 0.4, "nitrogen": 0}, "what": "one periodic stack of amorphous Mg₀.₆La₀.₄O₁.₂ and monolayer MoSe₂, with two interfaces", "formula": "La24Mg36Mo12H8O76Se24", "method": "A stack is periodic, with one perfect trigonal prismatic sheet of 12 formula units between the two faces of a film of the insulator. The film was melted and quenched alone by the learned potential PET-MAD, with every mass set to 25 u, and four hydrogens on each face, which extra anions balance (two H₂O in an oxide). Restraints kept it within 21 Å, the anions apart, and each hydrogen on an anion near its face. That potential, with D3's dispersion, laid the sheet on the film and set the stack's height. Then r²SCAN+rVV10 relaxed its atoms for up to about eight steps at Γ, and r²SCAN at one other k-point lined up the sheet and the film's middle by the potentials at their atoms. The insulator's edges are medians over 6 cells of the glass alone, which PET-MAD quenched and r²SCAN relaxed. They are from PBE0 with 1/ε∞ of exact exchange, in one snapshot of PET-MAD's zero-point and 300 K vibrations. The sheet is cut from the 2H crystal, as r²SCAN+rVV10 relaxes that. Its edges are the free sheet's in HSE06, each moved as spin–orbit coupling moves r²SCAN's. The code is our DFT code, but for the crystal, the spin–orbit shifts and the glass's ε∞, which are VASP's.", "check_against_measurements": {"summary": "This method failed its check, against 20 barriers for holes by photoemission on MoS₂ and WS₂ of one or more layers. A change of insulator was 1.31 eV off (root mean square), where 0.5 was allowed and predicting no change gives 1.28. The values were 1.0 eV off, and the worst, one each of TiO₂ and ZnO, 2.5 eV. Three changes of channel on silica were 0.95 eV off, against 0.57. Six conduction edges by internal photoemission were from 0.4 eV too low to 1.4 eV too high. These figures are from before hydrogen was tethered to the anions in the melt. The channel's gap, which the barrier for electrons subtracts, is unchecked, as are the density, the permittivity and the bonds.", "properties": {}}, "caveats": ["The barriers rest on the dipoles of the film's faces, which the potential and the assumed amount of hydrogen set, and the standard errors leave that out. The potential feels no long-range field, and nothing keeps a film unpolarised. So a stack's barriers are for the film's middle, between faces whose own can differ by 2 eV. An insulator that is grown on a sheet may meet it quite differently, and its screening of the sheet's gap isn't included.", "A stack has a gap if r²SCAN gives it over 0.3 eV at its one k-point. The others are averaged in, and the mean is unsound if they are the majority.", "By our own rule, a cell is partly crystallised if its cations' strongest Bragg peak is over half a perfect crystal's. Glassy ones have 0.15 to 0.4 of it, and some lie between.", "The hybrid's gaps of these glasses can miss those of real films by about 2 eV either way. Silica's is 9.9 eV against a measured 8.9 (Afanas'ev and Stesmans, 2000).", "The quick quench leaves defects in some films, such as molecules of water, or silicon with under four anions."], "this_stack": {"electron_barrier_ev": 3.182, "hole_barrier_ev": 0.412, "r2scan_gap_at_one_k_point_ev": 0.982}, "mean_of_all_stacks": {"electron_barrier_ev": 3.105, "hole_barrier_ev": 0.489, "percent_with_a_gap": 100.0}, "partly_crystallised": false, "strongest_bragg_peak_of_the_cations": 0.167, "closest_pair_across_without_hydrogen": {"atoms": "Se–Mg", "angstrom": 3.04}, "hydrogens_on_no_anion": 0, "oxygens_with_two_or_more_hydrogens": 0, "quench_ps": 15.6, "structure_from_learned_potential": {"lattice_angstrom": [[11.46, 0.0, 0.0], [-5.73, 9.924, 0.0], [0.0, 0.0, 25.503]], "sites_fractional": [["Mo", 0.1461, 0.6813, 0.0629], ["Se", 0.8125, 0.3469, 0.9992], ["Se", 0.8148, 0.3501, 0.1296], ["Mo", 0.3127, 0.017, 0.0642], ["Se", 0.9786, 0.6806, 0.9977], ["Se", 0.9795, 0.6823, 0.1263], ["Mo", 0.1459, 0.1821, 0.0643], ["Se", 0.8119, 0.8498, 0.9987], ["Se", 0.8157, 0.8513, 0.1275], ["Mo", 0.3129, 0.5154, 0.0648], ["Se", 0.9797, 0.1827, 0.9989], ["Se", 0.9787, 0.1815, 0.129], ["Mo", 0.4803, 0.8494, 0.0644], ["Se", 0.1472, 0.5141, 0.9989], ["Se", 0.1457, 0.5162, 0.1287], ["Mo", 0.4771, 0.3479, 0.066], ["Se", 0.1481, 0.0179, 0.9986], ["Se", 0.1448, 0.0145, 0.1286], ["Mo", 0.6472, 0.6826, 0.0642], ["Se", 0.313, 0.3495, 0.0003], ["Se", 0.31, 0.3481, 0.1304], ["Mo", 0.8127, 0.0169, 0.0636], ["Se", 0.4801, 0.6824, 0.9995], ["Se", 0.4816, 0.6829, 0.129], ["Mo", 0.647, 0.1837, 0.0656], ["Se", 0.3146, 0.8499, 0.9992], ["Se", 0.311, 0.8491, 0.1277], ["Mo", 0.8133, 0.5134, 0.0638], ["Se", 0.4816, 0.1856, 0.0013], ["Se", 0.4783, 0.1815, 0.1305], ["Mo", 0.9807, 0.8497, 0.0624], ["Se", 0.6435, 0.5119, 0.0014], ["Se", 0.6479, 0.5154, 0.1288], ["Mo", 0.9796, 0.3488, 0.0641], ["Se", 0.6448, 0.0176, 0.0], ["Se", 0.6466, 0.0153, 0.1297], ["O", 0.9159, 0.7248, 0.3363], ["Mg", 0.7225, 0.8226, 0.8777], ["Mg", 0.2088, 0.4382, 0.5134], ["O", 0.2342, 0.5545, 0.4557], ["Mg", 0.5991, 0.51, 0.7125], ["Mg", 0.2773, 0.3447, 0.8247], ["Mg", 0.8792, 0.9349, 0.6484], ["La", 0.1868, 0.8817, 0.6268], ["Mg", 0.8728, 0.4605, 0.4398], ["O", 0.5981, 0.2142, 0.8077], ["La", 0.5947, 0.7956, 0.2623], ["O", 0.175, 0.9185, 0.4732], ["O", 0.8686, 0.91, 0.8211], ["Mg", 0.076, 0.2501, 0.6938], ["La", 0.1943, 0.7276, 0.4917], ["O", 0.4444, 0.5132, 0.6673], ["Mg", 0.63, 0.262, 0.5497], ["O", 0.8288, 0.9293, 0.2927], ["O", 0.261, 0.5813, 0.5727], ["O", 0.8964, 0.0341, 0.5803], ["O", 0.3405, 0.7306, 0.2408], ["O", 0.2828, 0.0756, 0.687], ["O", 0.2145, 0.2705, 0.74], ["O", 0.9169, 0.8307, 0.432], ["O", 0.4665, 0.2978, 0.3198], ["O", 0.7193, 0.6498, 0.8894], ["La", 0.1286, 0.8757, 0.3865], ["O", 0.469, 0.583, 0.2849], ["Mg", 0.9044, 0.0963, 0.8503], ["Mg", 0.9213, 0.8257, 0.2754], ["O", 0.3154, 0.1154, 0.7991], ["O", 0.427, 0.0583, 0.8877], ["La", 0.6252, 0.5079, 0.303], ["O", 0.1124, 0.1548, 0.4768], ["Mg", 0.215, 0.7774, 0.2767], ["O", 0.636, 0.949, 0.7484], ["O", 0.6079, 0.1204, 0.3838], ["O", 0.1183, 0.6005, 0.3164], ["Mg", 0.9865, 0.1082, 0.3044], ["Mg", 0.4308, 0.7348, 0.5477], ["Mg", 0.1163, 0.5239, 0.3936], ["O", 0.7673, 0.7363, 0.5464], ["O", 0.9807, 0.5214, 0.8105], ["O", 0.8493, 0.2013, 0.8025], ["O", 0.3135, 0.9408, 0.3165], ["La", 0.99, 0.9039, 0.5149], ["Mg", 0.7182, 0.8364, 0.7705], ["O", 0.0286, 0.6352, 0.4219], ["Mg", 0.3192, 0.4708, 0.6108], ["O", 0.3599, 0.8373, 0.4197], ["Mg", 0.0991, 0.1891, 0.5601], ["O", 0.0335, 0.7909, 0.764], ["Mg", 0.5196, 0.9893, 0.5933], ["O", 0.5758, 0.7281, 0.8251], ["Mg", 0.8192, 0.64, 0.4054], ["O", 0.2428, 0.4935, 0.8115], ["La", 0.7787, 0.3796, 0.7638], ["O", 0.6111, 0.4153, 0.5815], ["O", 0.3513, 0.6553, 0.7311], ["O", 0.4225, 0.4175, 0.4327], ["O", 0.9387, 0.1273, 0.3789], ["O", 0.9452, 0.3486, 0.4178], ["O", 0.3425, 0.3916, 0.5477], ["O", 0.7222, 0.2153, 0.6984], ["O", 0.6525, 0.6409, 0.3797], ["O", 0.7841, 0.4459, 0.3682], ["Mg", 0.946, 0.1877, 0.4575], ["O", 0.7255, 0.7563, 0.7039], ["La", 0.1534, 0.6558, 0.7471], ["Mg", 0.5821, 0.5526, 0.8284], ["O", 0.0437, 0.7344, 0.5554], ["O", 0.9629, 0.8235, 0.6482], ["La", 0.2109, 0.4768, 0.2744], ["La", 0.204, 0.2491, 0.3945], ["O", 0.9312, 0.0668, 0.7065], ["La", 0.4346, 0.63, 0.4015], ["O", 0.538, 0.7274, 0.489], ["La", 0.5457, 0.2974, 0.4095], ["La", 0.5657, 0.5274, 0.5085], ["Mg", 0.9356, 0.574, 0.3168], ["O", 0.0931, 0.6601, 0.6627], ["O", 0.6663, 0.1103, 0.5429], ["O", 0.7325, 0.4904, 0.4682], ["O", 0.8069, 0.4309, 0.2688], ["Mg", 0.2892, 0.1106, 0.4884], ["Mg", 0.2823, 0.9471, 0.8363], ["O", 0.1444, 0.3121, 0.6256], ["Mg", 0.3717, 0.2506, 0.7409], ["Mg", 0.3911, 0.6838, 0.8084], ["O", 0.7379, 0.9952, 0.8896], ["Mg", 0.3251, 0.4734, 0.7344], ["O", 0.2033, 0.0801, 0.5667], ["O", 0.3508, 0.8361, 0.8098], ["O", 0.5593, 0.8453, 0.3446], ["La", 0.3869, 0.2524, 0.6167], ["O", 0.1117, 0.8987, 0.8687], ["O", 0.5846, 0.8489, 0.5927], ["Mg", 0.4569, 0.9405, 0.3572], ["O", 0.3116, 0.124, 0.4029], ["O", 0.1341, 0.0766, 0.3205], ["Mg", 0.3204, 0.1146, 0.3188], ["O", 0.4915, 0.19, 0.4923], ["O", 0.3886, 0.8798, 0.5381], ["Mg", 0.4617, 0.2225, 0.8487], ["La", 0.046, 0.4642, 0.6232], ["O", 0.5225, 0.1569, 0.6161], ["O", 0.747, 0.6955, 0.2388], ["La", 0.5517, 0.002, 0.4689], ["O", 0.0175, 0.2999, 0.5287], ["Mg", 0.8471, 0.1841, 0.5647], ["La", 0.9258, 0.6847, 0.8408], ["Mg", 0.8759, 0.7104, 0.7131], ["O", 0.7792, 0.004, 0.4719], ["O", 0.4411, 0.3763, 0.8737], ["O", 0.0639, 0.7905, 0.2451], ["La", 0.7807, 0.8968, 0.3905], ["O", 0.0907, 0.2037, 0.8352], ["O", 0.2363, 0.4588, 0.3585], ["O", 0.4556, 0.4385, 0.7745], ["La", 0.8272, 0.2584, 0.341], ["La", 0.837, 0.6104, 0.5953], ["O", 0.4072, 0.8954, 0.6589], ["O", 0.0454, 0.4001, 0.7179], ["O", 0.7424, 0.5771, 0.7847], ["O", 0.8265, 0.3611, 0.5926], ["Mg", 0.7164, 0.8809, 0.5368], ["La", 0.6013, 0.0206, 0.8359], ["Mg", 0.6829, 0.3285, 0.6491], ["O", 0.5349, 0.3102, 0.7004], ["O", 0.7813, 0.5228, 0.683], ["La", 0.4832, 0.072, 0.7134], ["Mg", 0.8017, 0.1189, 0.7315], ["La", 0.0814, 0.0322, 0.773], ["La", 0.5258, 0.7699, 0.6766], ["O", 0.0065, 0.2816, 0.2837], ["Mg", 0.0452, 0.3633, 0.8006], ["H", 0.8235, 0.4237, 0.2322], ["H", 0.7442, 0.6612, 0.2041], ["H", 0.0514, 0.7698, 0.2082], ["H", 0.3398, 0.745, 0.2036], ["H", 0.4087, 0.0366, 0.9241], ["H", 0.1161, 0.9441, 0.9009], ["H", 0.4285, 0.3805, 0.9109], ["H", 0.6989, 0.6081, 0.9236]]}, "structure_after_r2scan": {"lattice_angstrom": [[11.46, 0.0, 0.0], [-5.73, 9.924, 0.0], [0.0, 0.0, 25.503]], "sites_fractional": [["Mo", 0.0911, 0.6745, 0.0657], ["Se", 0.7557, 0.3399, 0.0008], ["Se", 0.757, 0.3405, 0.1309], ["Mo", 0.2551, 0.0078, 0.0669], ["Se", 0.9242, 0.6744, 0.0009], ["Se", 0.9233, 0.6744, 0.1298], ["Mo", 0.089, 0.1741, 0.0667], ["Se", 0.7573, 0.8429, 0.0008], ["Se", 0.7577, 0.8443, 0.1306], ["Mo", 0.2564, 0.5075, 0.0663], ["Se", 0.9245, 0.1754, 0.0002], ["Se", 0.9221, 0.1744, 0.1316], ["Mo", 0.4238, 0.8416, 0.0655], ["Se", 0.0911, 0.5077, 0.0006], ["Se", 0.0898, 0.5082, 0.1317], ["Mo", 0.4216, 0.3413, 0.0682], ["Se", 0.0903, 0.0092, 0.0008], ["Se", 0.0883, 0.0071, 0.1323], ["Mo", 0.5915, 0.6752, 0.066], ["Se", 0.256, 0.3406, 0.0016], ["Se", 0.2542, 0.3409, 0.1327], ["Mo", 0.7571, 0.0099, 0.0652], ["Se", 0.4236, 0.6739, 0.0005], ["Se", 0.4256, 0.6744, 0.1301], ["Mo", 0.5891, 0.174, 0.0667], ["Se", 0.257, 0.8426, 0.0006], ["Se", 0.2566, 0.8413, 0.1306], ["Mo", 0.7562, 0.5068, 0.0662], ["Se", 0.4217, 0.1764, 0.0032], ["Se", 0.4224, 0.1737, 0.1327], ["Mo", 0.924, 0.8425, 0.0659], ["Se", 0.587, 0.5051, 0.0028], ["Se", 0.5913, 0.5091, 0.1323], ["Mo", 0.9241, 0.3412, 0.0659], ["Se", 0.5902, 0.0091, 0.0004], ["Se", 0.5903, 0.0072, 0.1313], ["O", 0.9296, 0.7259, 0.3327], ["Mg", 0.7423, 0.8243, 0.8817], ["Mg", 0.2199, 0.4431, 0.5133], ["O", 0.2423, 0.5515, 0.4539], ["Mg", 0.6125, 0.5114, 0.7173], ["Mg", 0.2848, 0.3305, 0.8298], ["Mg", 0.9249, 0.9686, 0.6412], ["La", 0.2067, 0.8891, 0.6229], ["Mg", 0.8831, 0.4675, 0.4332], ["O", 0.6224, 0.2045, 0.8061], ["La", 0.6107, 0.7967, 0.2586], ["O", 0.189, 0.9196, 0.4704], ["O", 0.8819, 0.8991, 0.8233], ["Mg", 0.0913, 0.2598, 0.6966], ["La", 0.2072, 0.7291, 0.4905], ["O", 0.4445, 0.5062, 0.6705], ["Mg", 0.6418, 0.2583, 0.5503], ["O", 0.8374, 0.9409, 0.2891], ["O", 0.2701, 0.5814, 0.5732], ["O", 0.9154, 0.0392, 0.5732], ["O", 0.3567, 0.7492, 0.2384], ["O", 0.2913, 0.0816, 0.6861], ["O", 0.2203, 0.2706, 0.7465], ["O", 0.9221, 0.8338, 0.4281], ["O", 0.4691, 0.2946, 0.3147], ["O", 0.7405, 0.6542, 0.8961], ["La", 0.1334, 0.8728, 0.3837], ["O", 0.4739, 0.5738, 0.2656], ["Mg", 0.9325, 0.0961, 0.8517], ["Mg", 0.9524, 0.8501, 0.2759], ["O", 0.3406, 0.1115, 0.7957], ["O", 0.4573, 0.077, 0.8898], ["La", 0.6252, 0.5061, 0.295], ["O", 0.1274, 0.1593, 0.4746], ["Mg", 0.2218, 0.783, 0.2736], ["O", 0.6558, 0.9453, 0.7537], ["O", 0.621, 0.1185, 0.3815], ["O", 0.1229, 0.6025, 0.31], ["Mg", 0.0033, 0.1133, 0.3005], ["Mg", 0.4422, 0.7362, 0.5507], ["Mg", 0.1284, 0.5264, 0.391], ["O", 0.7789, 0.7353, 0.5441], ["O", 0.0069, 0.5343, 0.8093], ["O", 0.8943, 0.2104, 0.8026], ["O", 0.3228, 0.9399, 0.3166], ["La", 0.0003, 0.9049, 0.5117], ["Mg", 0.7253, 0.8239, 0.7763], ["O", 0.0458, 0.6382, 0.4188], ["Mg", 0.3236, 0.4674, 0.6124], ["O", 0.3847, 0.8328, 0.4193], ["Mg", 0.1205, 0.1975, 0.5565], ["O", 0.0426, 0.791, 0.762], ["Mg", 0.5336, 0.9875, 0.5967], ["O", 0.5871, 0.7252, 0.8338], ["Mg", 0.8192, 0.6473, 0.3995], ["O", 0.2557, 0.484, 0.8203], ["La", 0.7994, 0.385, 0.7634], ["O", 0.6251, 0.4159, 0.5796], ["O", 0.3738, 0.6603, 0.7397], ["O", 0.4359, 0.4208, 0.4311], ["O", 0.9595, 0.1351, 0.3761], ["O", 0.9561, 0.3506, 0.4167], ["O", 0.3474, 0.3882, 0.5483], ["O", 0.7412, 0.2152, 0.699], ["O", 0.6585, 0.6462, 0.3684], ["O", 0.7948, 0.4342, 0.36], ["Mg", 0.9588, 0.1895, 0.4574], ["O", 0.7176, 0.721, 0.7153], ["La", 0.1785, 0.6745, 0.7436], ["Mg", 0.5933, 0.5474, 0.8339], ["O", 0.055, 0.7352, 0.5533], ["O", 0.9722, 0.8303, 0.6463], ["La", 0.2252, 0.4878, 0.2703], ["La", 0.2223, 0.2625, 0.3951], ["O", 0.9482, 0.0715, 0.7046], ["La", 0.4468, 0.6423, 0.4037], ["O", 0.5456, 0.7246, 0.4911], ["La", 0.5573, 0.2986, 0.4046], ["La", 0.5757, 0.5245, 0.5076], ["Mg", 0.9381, 0.5697, 0.3116], ["O", 0.1079, 0.67, 0.6608], ["O", 0.6785, 0.1055, 0.5452], ["O", 0.7392, 0.4983, 0.4576], ["O", 0.8195, 0.4803, 0.2498], ["Mg", 0.3027, 0.1121, 0.4861], ["Mg", 0.3053, 0.9551, 0.8422], ["O", 0.1476, 0.3082, 0.6258], ["Mg", 0.3809, 0.2536, 0.7399], ["Mg", 0.3997, 0.6779, 0.8171], ["O", 0.7657, 0.0014, 0.8944], ["Mg", 0.3362, 0.4744, 0.7405], ["O", 0.2188, 0.0825, 0.5652], ["O", 0.3724, 0.8395, 0.8189], ["O", 0.5681, 0.8429, 0.3391], ["La", 0.4011, 0.256, 0.6165], ["O", 0.1328, 0.9021, 0.8743], ["O", 0.5977, 0.8463, 0.5958], ["Mg", 0.4689, 0.9391, 0.3551], ["O", 0.3187, 0.1284, 0.3988], ["O", 0.1251, 0.0431, 0.3106], ["Mg", 0.3217, 0.11, 0.316], ["O", 0.5075, 0.193, 0.4896], ["O", 0.3969, 0.8799, 0.5413], ["Mg", 0.4898, 0.2301, 0.8426], ["La", 0.0564, 0.4686, 0.6235], ["O", 0.5338, 0.1561, 0.6171], ["O", 0.776, 0.715, 0.2343], ["La", 0.5625, 0.0065, 0.4696], ["O", 0.0305, 0.3031, 0.5264], ["Mg", 0.8632, 0.1889, 0.564], ["La", 0.9432, 0.6914, 0.8406], ["Mg", 0.8915, 0.7151, 0.7096], ["O", 0.7854, 0.0046, 0.468], ["O", 0.4609, 0.371, 0.8767], ["O", 0.0843, 0.808, 0.2355], ["La", 0.7908, 0.905, 0.3861], ["O", 0.1219, 0.1604, 0.8474], ["O", 0.2548, 0.472, 0.3549], ["O", 0.4665, 0.4337, 0.7789], ["La", 0.84, 0.2489, 0.3426], ["La", 0.8499, 0.614, 0.595], ["O", 0.4168, 0.8927, 0.6636], ["O", 0.0796, 0.4239, 0.7183], ["O", 0.7488, 0.5522, 0.7955], ["O", 0.8381, 0.3604, 0.5917], ["Mg", 0.7253, 0.8795, 0.536], ["La", 0.6165, 0.0134, 0.8392], ["Mg", 0.6984, 0.3285, 0.6498], ["O", 0.55, 0.3131, 0.7021], ["O", 0.8003, 0.523, 0.6843], ["La", 0.4962, 0.078, 0.7156], ["Mg", 0.8167, 0.1154, 0.7345], ["La", 0.099, 0.0296, 0.771], ["La", 0.5427, 0.766, 0.6809], ["O", 0.023, 0.2855, 0.2782], ["Mg", 0.0648, 0.3915, 0.7997], ["H", 0.8306, 0.4175, 0.2277], ["H", 0.7912, 0.6468, 0.2183], ["H", 0.024, 0.7288, 0.2159], ["H", 0.3631, 0.7811, 0.2031], ["H", 0.4311, 0.0648, 0.926], ["H", 0.1248, 0.9823, 0.8804], ["H", 0.4548, 0.3682, 0.9144], ["H", 0.7198, 0.6057, 0.9287]]}, "definitions": "The barrier for holes is the channel's valence edge less the insulator's, and that for electrons is the insulator's conduction edge less the channel's. By our own rule, the glass's valence edge passes over one filled level for every 20 anions, which in oxides usually puts it 0.2 to 0.7 eV under the highest, and with nitrogen can put it further. Its conduction edge passes over up to as many empty levels that are spread over fewer than ten atoms.", "run_times": ["r²SCAN and HSE06 on the channel in our DFT code, 2 runs (3 to 12 atoms): 10 to 58 s each on 16 vCPUs (AMD EPYC).", "melt, quench and vibrations of the glass with PET-MAD, 6 runs (110 atoms): 2,169 to 2,348 s each on 4 vCPUs (AMD EPYC).", "r²SCAN relaxation of the glass in our DFT code, 6 runs (110 atoms): 108 to 551 s each on 16 vCPUs (AMD EPYC).", "levels of the glass in our DFT code, once with HSE06 and twice with dielectric-dependent PBE0, 6 runs (110 atoms): 311 to 497 s each on 16 vCPUs (AMD EPYC).", "melt and quench of the film with PET-MAD, 16 runs (144 atoms): 2,261 to 2,611 s each on 4 vCPUs (AMD EPYC).", "relaxation of the sheet on the film with PET-MAD and D3, 16 runs (180 atoms): 464 to 1,614 s each on 4 vCPUs (AMD EPYC).", "r²SCAN+rVV10 relaxation of the stack in our DFT code, 16 runs (180 atoms): 114 to 231 s each on 16 vCPUs (AMD EPYC)."]}